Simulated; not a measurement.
{"formula": "K2BaNp2S7", "space_group": "I4/mmm", "property": "orbital make-up of the electronic states", "method": {"name": "r²SCAN+rVV10, with Löwdin's projections of the states", "program": "our DFT code", "known_error": "In our tests on 61 crystals, our DFT code and VASP agreed within 0.05 eV on a centre and 1 point on a share nine times in ten, but another choice of orbitals often changes a share by 10 to 60% of itself, and typically moves a centre by 0.1 eV, or by 0.3 for an early metal's d and 0.7 for a metal's p."}, "notes": ["Our DFT code projects the states on free atoms' orbitals, made orthogonal by Löwdin's method, and our own script averages over energy, so counts and shares are approximate.", "A shell's centre is the mean energy of the middle 80% of its filled states, over all its element's atoms, and its marks are the means around their 10% and 90% points. Its count includes its share of the bonds, so a formally empty shell has one too.", "Energies are from the valence-band top, and states are counted down to −12 eV, or −17 for K 3p, Ba 5p, Np 6d and S 3p. A shell may have gaps between its marks, so its centre is a mean and needn't be a level. Weight in a distant band can pull a mark far out, and the centre too.", "In reality the 5f states of Np are much changed by spin–orbit coupling and by correlation, which are left out, so their figures are only a rough guide.", "The shares of the highest filled and the lowest empty state are means over any states that are degenerate with them. Those within 0.3 eV can differ, since a flatter band nearby can outweigh that state.", "The rest of the states lies in shells that aren't named, such as most elements' outer s, or in no orbital, as between the atoms. Most metals' empty p shells aren't projected on, so their neighbours' counts and shares take in part of that weight.", "The empty d shell of Ba is projected on for the shares, and not for the counts.", "The d shells of Ba and Np are wide enough to take in part of the neighbours' states, so their weight in the filled states can be too high.", "These states are calculated without spin–orbit coupling, which would split Ba 5p.", "The remaining notes are on the crystal's structure and ground state.", "A partly filled 5f shell has several states in r²SCAN, and a calculation can end in one that is up to 0.1 eV per atom above the lowest, with another gap and another ranking of the magnetic orders.", "The ground state's moments on neptunium are the spins alone, without the orbital moments that spin–orbit coupling brings. The real moments on neptunium, and their order, may be quite different, or they may vanish.", "r²SCAN puts the filled 5f levels of neptunium too high and the empty ones too low, so the real gap may be much wider than r²SCAN's.", "r²SCAN+rVV10 can choose the wrong magnetic order, or give one to a crystal that really has none."], "caution": "The crystal's structure or ground state is in some doubt; see the notes after the results.", "structure": {"cell": {"a": 5.199, "c": 25.598}, "sites": [["K", "4e", 0, 0, 0.1811], ["Ba", "2a", 0, 0, 0], ["Np", "4e", 0, 0, 0.3994], ["S", "2b", 0, 0, 0.5], ["S", "4e", 0, 0, 0.3046], ["S", "8g", 0, 0.5, 0.0911]], "relaxed_in": "r²SCAN+rVV10", "starting_structure": "a calculated one from the Alexandria database"}, "values": {"filled_shells": {"K 3p": {"electrons_per_atom": 6.0, "centre_eV": -13.45, "lower_mark_eV": -13.5, "upper_mark_eV": -13.4}, "Ba 5p": {"electrons_per_atom": 6.0, "centre_eV": -13.1, "lower_mark_eV": -13.4, "upper_mark_eV": -12.3}, "Np 6d": {"electrons_per_atom": 2.7, "centre_eV": null, "lower_mark_eV": null, "upper_mark_eV": -1.9}, "Np 5f": {"electrons_per_atom": 3.9, "centre_eV": -1.41, "lower_mark_eV": -2.5, "upper_mark_eV": -0.5}, "S 3p": {"electrons_per_atom": 4.6, "centre_eV": -2.23, "lower_mark_eV": -3.7, "upper_mark_eV": -1.0}}, "shares_within_0.3_eV_of_the_valence_band_top_percent": {"Np 5f": 64, "S 3p": 30, "Np 6d": 3, "Ba 5d": 2, "the rest": 2}, "shares_within_0.3_eV_of_the_conduction_band_bottom_percent": {"Np 5f": 75, "S 3p": 18, "Np 6d": 4, "Ba 5d": 1, "the rest": 3}, "shares_of_the_highest_filled_state_percent": {"Np 5f": 64, "S 3p": 31, "Ba 5d": 3, "Np 6d": 1, "the rest": 1}, "shares_of_the_lowest_empty_state_percent": {"Np 5f": 59, "S 3p": 32, "Ba 5d": 1, "Np 6d": 1, "the rest": 7}}, "ground_state": {"method": "r²SCAN+rVV10", "program": "our DFT code", "energy_above_hull_meV_per_atom": 133, "magnetic_order": "antiferromagnetic", "kind_of_order_is_decided_in_this_method": false}, "notes_on_the_results": {"notes": ["Part of Np 6d lies far down, among the s bands, which pull its lower mark down to −12.3 eV, and can pull its centre too, which comes out at −4.82 eV, so neither is given as a value.", "The highest energy at which K 3p holds most of the states is −13.36 eV, with no empty range between that and the next filled states. The highest energy at which Ba 5p holds most of the states is −13.01 eV, and the next band begins 0.05 eV above that.", "The remaining notes are on the crystal's structure and ground state.", "The magnetic order is undecided, since the states that were compared may fill their orbitals differently.", "A distortion to a lower symmetry strains the crystal by up to 0.6% and shifts atoms by up to 0.03 Å, which is averaged out in the structure that is given."]}, "run_times": {"this_property": ["Our DFT code, r²SCAN+rVV10 single point with density of states, 2 runs (24 atoms, 108 k-points, 726-point k-mesh for the density of states, spin-polarised): 17 to 25 min each on 16 vCPUs (Intel Xeon).", "Of these, the runs added for the analysis of the shells (methods run: r²SCAN+rVV10) used 6.6 vCPU-hours.", "Of these, the runs added for the analysis of the band edges (methods run: r²SCAN+rVV10) used 4.7 vCPU-hours.", "A calculation may also rest on runs that weren't added for it."]}}